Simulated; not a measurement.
{"formula": "AgZnGaS3", "space_group": "Cm", "property": "dielectric response", "method": {"name": "r²SCAN perturbation theory, at 0 K", "program": "dft"}, "notes": ["In our tests on crystals that have gaps under 1.5 eV and no Pb or Bi, the electronic permittivity was up to 40% off.", "The indices and the reflectance, at normal incidence, hold well below the gap and above the vibrations, and the polarisability is by Clausius and Mossotti's relation. A single permittivity is a mean over directions, and the single index and the reflectance follow from the mean electronic permittivity. The principal indices are listed lowest first, and the birefringence is their spread.", "Tensors have x along a and y in the plane of a and b, and a Born tensor is that of the atom at its site's listed position, with a row for each direction of the field. An element's sites are numbered in the structure's order.", "The listed frequencies are harmonic, at Γ and transverse, with each degenerate set given once. Stability away from Γ wasn't calculated.", "The static permittivity is for a cell that keeps its shape, so it leaves out any part from a piezoelectric strain.", "The remaining notes are on the crystal's structure and ground state.", "r²SCAN puts Cu's and Ag's filled d levels too high, so such a compound's gap is typically 0.6 to 1.1 eV too narrow, and can close."], "caution": "Some of these results are doubtful; see the notes after them.", "values": {"static_permittivity": 9.03, "electronic_permittivity": 6.04, "ionic_permittivity": 2.99, "refractive_index": 2.46, "principal_refractive_indices": [2.425, 2.464, 2.482], "birefringence": 0.057, "reflectance_below_the_gap": 0.178, "electronic_polarisability_Å3_per_formula_unit": 18.7, "static_permittivity_tensor": [[8.97, 0, -0.17], [0, 9.43, 0], [-0.17, 0, 8.68]], "electronic_permittivity_tensor": [[6.1, 0, -0.04], [0, 5.88, 0], [-0.04, 0, 6.13]], "born_charges_e": [{"site": "Ag", "mean": 0.99, "tensor": [[0.97, 0, -0.07], [0, 0.98, 0], [-0.09, 0, 1.02]]}, {"site": "Zn", "mean": 2.09, "tensor": [[2.13, 0, 0.12], [0, 1.98, 0], [-0.1, 0, 2.16]]}, {"site": "Ga", "mean": 2.72, "tensor": [[2.71, 0, 0.09], [0, 2.91, 0], [0.15, 0, 2.54]]}, {"site": "S1", "mean": -2.04, "tensor": [[-1.93, 0, 0.41], [0, -2.57, 0], [0.46, 0, -1.62]]}, {"site": "S2", "mean": -1.81, "tensor": [[-2.39, 0, -0.29], [0, -1.34, 0], [-0.24, 0, -1.71]]}, {"site": "S3", "mean": -1.94, "tensor": [[-1.49, 0, -0.27], [0, -1.95, 0], [-0.18, 0, -2.38]]}], "infrared_active_frequencies_cm-1": [45, 77, 90, 91, 159, 176, 191, 240, 254, 284, 300, 303, 326, 359, 386], "permittivity_that_each_adds": [0.0, 0.01, 0.0, 0.01, 0.25, 0.06, 0.45, 0.13, 0.47, 0.72, 0.47, 0.0, 0.09, 0.14, 0.18], "other_optical_frequencies_cm-1": [], "highest_polar_longitudinal_frequency_cm-1": 410}, "structure": {"cell": {"a": 12.933, "b": 3.798, "c": 5.666, "beta": 115.86}, "sites": [["Ag", "2a", 0, 0, 0], ["Zn", "2a", 0.3326, 0, 0.3155], ["Ga", "2a", 0.6638, 0, 0.6643], ["S", "2a", 0.1777, 0, 0.4378], ["S", "2a", 0.4986, 0, 0.6981], ["S", "2a", 0.8182, 0, 0.0662]], "relaxed_in": "r²SCAN", "starting_structure": "a calculated one, made by putting other elements into a structure from the Materials Project or the Crystallography Open Database and relaxing it with the learned potential PET-OMat"}, "ground_state": {"method": "r²SCAN", "program": "dft", "energy_above_hull_meV_per_atom": 22, "magnetic_order": "none"}, "notes_on_the_results": {"notes": ["The k-mesh may be coarse for the vibrations. It wasn't refined further, since a small error in their forces would change the static permittivity by under 4%.", "The least direct gap is only 1.32 eV in r²SCAN, whose gaps are usually too narrow, so the electronic permittivity and the figures that follow from it may be too large. In our tests r²SCAN's ε∞ was 7% above measurement in GaAs, but 29% in Cu₂O, whose band edge has d states.", "Of the 2.99 that the ions add to the mean permittivity, 0.72 comes from the vibration at 284 cm⁻¹ (kinetic energy 72% S, 18% Ga and 10% Zn), 0.47 from that at 300 cm⁻¹ (68% S, 18% Zn and 14% Ga) and 0.47 from that at 254 cm⁻¹ (69% S, 17% Ga and 11% Zn). The lowest vibration that adds 0.1 or more is at 159 cm⁻¹ (42% Zn, 26% Ga, 17% S and 16% Ag), and adds 0.25. The polar vibrations' mean frequency, weighted by what each adds and taken over inverse squares, is 241 cm⁻¹. That leaves out those under 159 cm⁻¹, which together add only 0.03.", "The lowest optical vibration's kinetic energy is 56% Ag, 18% Zn, 15% S and 10% Ga, and the highest one's 80% S and 18% Ga."], "on_the_method": {"known_error": "In our tests against measurements, in r²SCAN, electronic permittivities over 5, in transition metals' compounds, were typically 16% too high (12 crystals), and static ones under 20 in those compounds were 13% off (10, mostly measured at room temperature)."}}, "run_times": {"this_property": ["r²SCAN DFPT Γ-point phonons, permittivity and Born charges with their ground state (6 atoms, 200 k-points, 1,372-point k-mesh for the density and further k-points of its own for the field's response): 49 s on 16 vCPUs (AMD EPYC)."]}}